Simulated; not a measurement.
{"material": "amorphous SiO₂/largely crystalline HfO₂ with an oxide layer of 50% La and 50% Zr, at 3.6×10¹⁴ cations/cm²", "family": "thinner and thicker dipole layers between amorphous silica and largely crystalline hafnia", "design": {"dopant": "La", "codopant": "Zr", "share": 50, "cations": 4}, "added_cations_1e14_per_cm2": {"La": 1.81, "Zr": 1.81}, "method": "Learned potentials made this structure. NEP89 quenched the two films, and PET-MAD relaxed them, and then, with every mass set to 25 u, melted the middle of the stack at 5000 K, held it at 3200 K for 4.5 ps, cooled it to 1400 K in 9 ps and then to 100 K, and relaxed it. r²SCAN at 500 eV (PAW, Γ point, dipole correction) then relaxed it for up to 12 steps, towards 0.12 eV/Å. Atoms tagged 0 stayed where the potentials put them, and those tagged 2 moved as one body. The undoped stacks' and crystalline oxides' values were calculated beforehand in the DFT code, with the same PAW files. A threshold shift is the vacuum step of a blank, which is the same stack with a layer of HfO₂, less this stack's. The blank's layer has as many cations as this one. What HSE06 adds to the blank is taken from a blank with eight. No cell was tested for whether bonds still join the silica to the hafnia.", "check_against_measurements": "At this dose the method failed its check. With La, Al and Y, mean shifts from the blank were 0.165 V off, where predicting no shift gives 0.166, though the three came out in the measured order. From the stack with no layer, which wasn't the check's zero, they were 0.05 V off. The measured values were interpolated or scaled from other doses, and the other elements and quantities are unchecked at this one. Measured with La alone, in other stacks: −55 mV for each 10¹⁴/cm² (Suarez-Segovia et al., IEEE Electron Device Letters), and −0.35 V from a cap of unknown dose (Sato et al., VLSI Symposium 2008). No measured shift was compared for Zr.", "limits": "There is no silicon channel, gate metal or fixed charge, and the layer was put at the interface by hand. The potentials have no explicit long-range electrostatics. PET-MAD's energies favour large dipoles more than r²SCAN's do, so it probably exaggerates differences between layers. The slab's free faces can set its gap. The melt's height is fixed by an assumed volume for each oxide, which the added thickness mostly repeats.", "note": "This is one small glass. Its step scatters from glass to glass by 0.6 to 1.2 V, depending on the layer, so only the mean of many is a prediction. A state's shares are as the DFT code divides it among the atoms, and another division would give other shares.", "zero_of_the_shifts": "The blank only adds HfO₂ to HfO₂, which should shift nothing, yet its vacuum step lies 0.21 ± 0.05 V from that of the stack with no layer, for an unknown cause. So the zero of these shifts is unsure by about that much, and those from the blank were mostly more negative than the measured ones.", "threshold_shift_of_all_cells_V": {"mean": -0.257, "standard_error": 0.071, "cells": 127, "mean_from_the_stack_with_no_layer": -0.046}, "r2SCAN": {"vacuum_step_hafnia_less_silica_eV": -1.202, "slab_gap_eV": 4.241, "highest_filled_state_shares": {"Si": 0.0, "O": 0.94, "Hf": 0.06, "La": 0.0, "Zr": 0.0}, "lowest_empty_state_shares": {"Si": 0.01, "O": 0.42, "Hf": 0.56, "La": 0.01, "Zr": 0.01}, "threshold_shift_V": -0.2, "largest_force_left_eV_per_angstrom": 0.06, "dopants": {"La": {"effective_coordination_number": 5.2, "oxygen_bond_angstrom": 2.399, "share_of_its_oxygens_on_Si": 0.64, "share_of_its_oxygens_on_Hf": 0.64}, "Zr": {"effective_coordination_number": 4.92, "oxygen_bond_angstrom": 2.072, "share_of_its_oxygens_on_Si": 0.64, "share_of_its_oxygens_on_Hf": 0.64}}, "Si_O_Si_bridges": 39, "oxygens_on_one_Si": 18, "O_O_bonds": 0}, "structure_from_the_learned_potentials": {"cell_angstrom": [10.5, 10.5, 28.0], "elements": "Si O O Si Si Si Si O O Si Si O Si O O O O O O Si O O Si O O O O Si O Si O Si O O O O O O Si O O O Si O Si O Si Si O Si O Si Si O O Si O O O O O O O Si O Si O O O O O O O O O Hf Hf Hf O O O Hf O Hf O Hf O Hf Hf Hf O O O Hf O O Hf Hf O O Hf Hf O O O Hf O O Hf O O Hf O O O O O Hf Hf O O Hf O O Hf O O Hf Hf O O O O O O O O O O O Hf O O O La O O O O O La O Zr Zr O", "tags": "00011000001101010111011001100101111101110100111110001101111001001010101012121222221222212211211211212121112211121121212211221222211121121121112211111111111", "positions_angstrom": [[0.76, 0.581, 5.921], [4.452, 4.374, 8.087], [8.65, 3.185, 6.81], [3.915, 5.697, 15.82], [9.796, 3.317, 10.255], [4.683, 7.5, 6.62], [5.706, 1.906, 6.013], [0.191, 9.733, 6.628], [2.17, 0.05, 5.268], [8.631, 1.666, 6.221], [6.748, 9.131, 10.057], [3.754, 7.63, 10.628], [9.533, 9.768, 7.77], [3.991, 6.16, 14.284], [4.379, 6.017, 6.008], [0.363, 2.093, 10.04], [1.183, 1.844, 6.846], [2.247, 1.793, 11.759], [10.319, 4.188, 11.541], [8.348, 1.038, 11.334], [5.341, 3.475, 5.749], [5.699, 9.963, 9.115], [6.004, 1.798, 13.346], [3.704, 10.429, 7.523], [3.813, 7.754, 7.976], [0.218, 8.314, 14.14], [10.08, 8.007, 11.228], [9.352, 4.511, 7.414], [2.787, 3.875, 6.11], [1.317, 2.339, 15.01], [4.206, 8.718, 5.63], [0.293, 4.606, 13.056], [10.188, 9.848, 9.222], [6.5, 2.842, 14.507], [9.373, 1.49, 18.856], [8.416, 2.498, 10.573], [7.197, 1.58, 5.471], [6.265, 8.774, 11.527], [3.221, 4.346, 9.166], [9.463, 5.177, 13.827], [8.646, 0.603, 7.463], [3.662, 3.82, 10.636], [1.56, 3.396, 7.058], [2.054, 3.38, 8.603], [2.96, 7.357, 9.295], [3.229, 8.68, 13.466], [0.518, 8.913, 10.238], [3.693, 2.265, 11.155], [1.504, 8.062, 9.31], [7.62, 7.162, 7.769], [9.89, 1.242, 5.228], [4.726, 0.668, 8.554], [7.19, 7.857, 14.522], [4.856, 2.243, 12.278], [8.622, 8.436, 7.766], [0.857, 1.085, 11.229], [7.081, 7.583, 9.346], [4.047, 1.378, 9.836], [2.254, 5.919, 15.945], [9.582, 4.357, 9.01], [0.354, 4.46, 6.778], [1.356, 10.057, 11.044], [4.675, 0.869, 5.294], [4.265, 4.461, 6.462], [7.924, 10.298, 10.375], [3.661, 10.243, 5.898], [2.564, 5.787, 9.236], [8.454, 5.859, 7.185], [1.14, 3.459, 13.781], [5.608, 1.663, 7.63], [7.272, 1.21, 12.528], [6.298, 7.531, 6.882], [5.059, 4.988, 19.125], [6.558, 1.524, 22.77], [2.13, 8.79, 15.82], [5.12, 1.523, 21.244], [6.247, 1.368, 16.238], [10.376, 5.018, 21.24], [6.233, 10.272, 20.957], [9.003, 5.017, 22.708], [3.707, 6.778, 20.765], [10.37, 1.522, 21.241], [7.826, 0.475, 15.372], [5.118, 8.524, 21.25], [3.705, 10.276, 20.762], [7.706, 10.271, 22.342], [8.965, 3.263, 20.757], [3.75, 6.572, 18.741], [7.708, 6.77, 22.342], [7.709, 3.268, 22.34], [9.78, 9.735, 16.867], [10.325, 6.734, 17.086], [3.747, 8.528, 22.722], [0.901, 4.911, 17.266], [9.629, 3.902, 16.798], [8.958, 6.773, 20.758], [1.051, 8.743, 17.559], [8.65, 10.124, 18.591], [1.306, 8.523, 22.769], [10.228, 4.934, 19.091], [2.456, 6.773, 22.347], [8.697, 3.412, 18.507], [6.242, 3.271, 20.949], [2.123, 10.279, 18.215], [7.503, 7.238, 16.021], [4.181, 3.407, 18.201], [0.992, 3.27, 20.949], [6.564, 5.019, 22.77], [9.516, 10.261, 14.96], [4.333, 1.686, 16.972], [2.62, 4.697, 18.388], [2.458, 3.27, 22.343], [7.128, 2.823, 17.288], [2.02, 7.32, 18.458], [0.985, 6.772, 20.956], [4.813, 8.49, 18.944], [0.983, 10.274, 20.956], [8.966, 6.721, 18.584], [2.454, 10.274, 22.346], [8.999, 8.523, 22.712], [7.596, 8.216, 18.502], [4.021, 0.016, 18.46], [3.749, 1.523, 22.718], [3.714, 3.269, 20.761], [6.064, 8.4, 17.111], [6.234, 6.774, 20.959], [1.312, 5.02, 22.769], [10.37, 8.523, 21.242], [5.125, 5.02, 21.245], [1.058, 6.08, 12.976], [8.364, 8.805, 13.891], [10.105, 8.63, 19.131], [8.955, 10.273, 20.755], [7.748, 5.256, 18.139], [4.837, 1.678, 19.248], [6.559, 8.522, 22.772], [5.288, 0.695, 14.322], [4.571, 4.344, 16.363], [1.306, 1.526, 22.771], [6.779, 10.416, 17.709], [2.033, 7.365, 14.355], [10.452, 1.466, 14.982], [3.752, 5.022, 22.714], [8.999, 1.517, 22.715], [7.72, 4.671, 15.598], [4.607, 6.842, 16.852], [5.768, 8.515, 14.818], [2.453, 1.2, 14.697], [1.618, 3.206, 16.337], [9.88, 0.86, 12.036], [4.993, 7.213, 12.346], [4.571, 9.738, 16.636], [3.612, 10.119, 14.856], [9.527, 7.239, 12.971], [7.359, 6.629, 13.457]]}, "structure_after_r2SCAN": {"cell_angstrom": [10.5, 10.5, 28.0], "elements": "Si O O Si Si Si Si O O Si Si O Si O O O O O O Si O O Si O O O O Si O Si O Si O O O O O O Si O O O Si O Si O Si Si O Si O Si Si O O Si O O O O O O O Si O Si O O O O O O O O O Hf Hf Hf O O O Hf O Hf O Hf O Hf Hf Hf O O O Hf O O Hf Hf O O Hf Hf O O O Hf O O Hf O O Hf O O O O O Hf Hf O O Hf O O Hf O O Hf Hf O O O O O O O O O O O Hf O O O La O O O O O La O Zr Zr O", "tags": "00011000001101010111011001100101111101110100111110001101111001001010101012121222221222212211211211212121112211121121212211221222211121121121112211111111111", "positions_angstrom": [[0.76, 0.581, 5.921], [4.452, 4.374, 8.087], [8.65, 3.185, 6.81], [3.911, 5.546, 15.616], [9.809, 3.252, 10.192], [4.683, 7.5, 6.62], [5.706, 1.906, 6.013], [0.191, 9.733, 6.628], [2.17, 0.05, 5.268], [8.631, 1.666, 6.221], [6.734, 9.116, 10.034], [3.685, 7.593, 10.606], [9.533, 9.768, 7.77], [4.022, 6.025, 14.091], [4.379, 6.017, 6.008], [0.332, 2.001, 9.925], [1.183, 1.844, 6.846], [2.183, 1.801, 11.679], [10.375, 4.042, 11.502], [8.335, 1.003, 11.229], [5.341, 3.475, 5.749], [5.68, 9.959, 9.111], [5.982, 1.747, 13.219], [3.704, 10.429, 7.523], [3.813, 7.754, 7.976], [0.282, 8.262, 13.906], [10.072, 7.928, 11.085], [9.352, 4.511, 7.414], [2.787, 3.875, 6.11], [1.471, 2.247, 14.927], [4.206, 8.718, 5.63], [0.362, 4.526, 12.984], [10.202, 9.874, 9.206], [6.485, 2.809, 14.346], [9.414, 1.338, 18.666], [8.408, 2.465, 10.479], [7.197, 1.58, 5.471], [6.251, 8.784, 11.508], [3.209, 4.359, 9.149], [9.524, 5.097, 13.736], [8.646, 0.603, 7.463], [3.639, 3.837, 10.621], [1.56, 3.396, 7.058], [2.054, 3.38, 8.603], [2.924, 7.347, 9.254], [3.317, 8.574, 13.328], [0.521, 8.886, 10.177], [3.636, 2.269, 11.108], [1.492, 8.083, 9.199], [7.62, 7.162, 7.769], [9.89, 1.242, 5.228], [4.726, 0.668, 8.554], [7.24, 7.76, 14.374], [4.794, 2.219, 12.224], [8.622, 8.436, 7.766], [0.828, 1.038, 11.151], [7.065, 7.563, 9.338], [4.002, 1.386, 9.797], [2.261, 5.81, 15.746], [9.582, 4.357, 9.01], [0.354, 4.46, 6.778], [1.342, 10.005, 11.039], [4.675, 0.869, 5.294], [4.265, 4.461, 6.462], [7.943, 10.244, 10.29], [3.661, 10.243, 5.898], [2.519, 5.784, 9.171], [8.454, 5.859, 7.185], [1.235, 3.454, 13.789], [5.608, 1.663, 7.63], [7.223, 1.178, 12.368], [6.298, 7.531, 6.882], [4.997, 4.782, 18.884], [6.528, 1.369, 22.546], [2.116, 8.713, 15.617], [5.09, 1.368, 21.02], [6.318, 1.282, 16.049], [10.345, 4.864, 21.016], [6.202, 10.117, 20.733], [8.973, 4.862, 22.484], [3.676, 6.624, 20.541], [10.34, 1.368, 21.017], [7.941, 0.518, 15.128], [5.088, 8.37, 21.026], [3.674, 10.121, 20.538], [7.675, 10.117, 22.118], [8.934, 3.108, 20.533], [3.732, 6.42, 18.53], [7.678, 6.616, 22.118], [7.679, 3.113, 22.116], [9.776, 9.61, 16.64], [10.328, 6.595, 16.865], [3.717, 8.373, 22.498], [0.906, 4.808, 17.077], [9.708, 3.728, 16.591], [8.928, 6.618, 20.534], [1.068, 8.679, 17.354], [8.658, 9.977, 18.362], [1.276, 8.368, 22.545], [10.223, 4.81, 18.878], [2.425, 6.618, 22.123], [8.747, 3.256, 18.295], [6.211, 3.116, 20.725], [2.108, 10.226, 18.005], [7.543, 7.117, 15.861], [4.043, 3.234, 17.958], [0.962, 3.116, 20.725], [6.534, 4.864, 22.546], [9.586, 10.216, 14.742], [4.382, 1.473, 16.746], [2.564, 4.637, 18.253], [2.427, 3.116, 22.119], [7.192, 2.707, 17.102], [2.042, 7.264, 18.236], [0.954, 6.618, 20.732], [4.828, 8.333, 18.764], [0.952, 10.119, 20.732], [8.967, 6.599, 18.361], [2.423, 10.119, 22.122], [8.969, 8.368, 22.488], [7.594, 8.092, 18.332], [4.011, -0.143, 18.273], [3.718, 1.368, 22.494], [3.683, 3.114, 20.537], [6.06, 8.248, 16.935], [6.203, 6.619, 20.734], [1.282, 4.865, 22.545], [10.339, 8.369, 21.018], [5.094, 4.865, 21.021], [1.093, 6.001, 12.817], [8.418, 8.702, 13.768], [10.104, 8.492, 18.901], [8.925, 10.119, 20.531], [7.786, 5.116, 17.884], [4.793, 1.547, 19.025], [6.529, 8.367, 22.548], [5.365, 0.585, 14.18], [4.495, 4.162, 16.155], [1.276, 1.371, 22.547], [6.818, 10.259, 17.417], [2.076, 7.299, 14.174], [10.626, 1.354, 14.875], [3.722, 4.867, 22.49], [8.968, 1.363, 22.491], [7.77, 4.578, 15.437], [4.639, 6.655, 16.65], [5.821, 8.421, 14.677], [2.599, 1.151, 14.503], [1.796, 3.036, 16.312], [9.85, 0.826, 11.969], [5.057, 7.096, 12.205], [4.508, 9.5, 16.491], [3.681, 10.016, 14.708], [9.566, 7.141, 12.828], [7.386, 6.536, 13.3]]}, "run_times": ["melt and quench of 2 cells with the learned potential PET-MAD, 64 runs (155 atoms): 3,767 to 5,596 s each on 4 vCPUs (AMD EPYC, Intel Xeon).", "r²SCAN relaxation, 128 runs (155 atoms): 109 to 782 s each on 16 vCPUs (AMD EPYC, Intel Xeon).", "HSE06 single point, 3 runs (155 atoms): 532 to 714 s each on 16 vCPUs (AMD EPYC, Intel Xeon)."]}